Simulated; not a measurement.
{"formula": "LiHgPu2O8", "space_group": "Cmmm", "property": "orbital make-up of the electronic states", "method": {"name": "r²SCAN+U (U = 1 eV on Pu), with Löwdin's projections of the states", "program": "dft", "known_error": "We haven't tested it with a U on an f shell, and without a U another choice of orbitals often changes a share by 10 to 60% of itself, and typically moves a centre by 0.1 eV, or by 0.3 for an early metal's d and 0.7 for a metal's p."}, "notes": ["The DFT code projects the states on free atoms' orbitals, made orthogonal by Löwdin's method, and our own script averages over energy, so counts and shares are approximate.", "A shell's centre is the mean energy of the middle 80% of its filled states, over all its element's atoms, and its marks are the means around their 10% and 90% points. Its count includes its share of the bonds, so a formally empty shell has one too.", "What a shell has below the lowest energy that is counted, as in the 2s bands of N, O and F, is left out, so its count can be short.", "Energies are from the valence-band top, and states are counted down to −12 eV, or −17 for Hg 5d. A shell may have gaps between its marks, so its centre is a mean and needn't be a level. Weight in a distant band can pull a mark far out, and the centre too.", "The U lowers the filled states of the shell that it acts on and raises the empty ones, so these figures depend on its size.", "In reality the 5f states of Pu are much changed by spin–orbit coupling and by correlation, which are left out, so their figures are only a rough guide.", "The shares of the highest filled and the lowest empty state are means over any states that are degenerate with them. Those within 0.3 eV can differ, since a flatter band nearby can outweigh that state.", "The rest of the states lies in shells that aren't named, such as most elements' outer s, or in no orbital, as between the atoms. Most metals' empty p shells aren't projected on, so their neighbours' counts and shares take in part of that weight.", "The d shell of Pu is wide enough to take in part of the neighbours' states, so its weight in the filled states can be too high.", "These states are calculated without spin–orbit coupling, which would split Hg 5d.", "The remaining notes are on the crystal's structure and ground state.", "r²SCAN+U can choose the wrong magnetic order, or give one to a crystal that really has none."], "caution": "The crystal's structure or ground state is in some doubt; see the notes after the results.", "structure": {"cell": {"a": 6.616, "b": 7.098, "c": 7.109}, "sites": [["Li", "2a", 0, 0, 0], ["Hg", "2d", 0, 0, 0.5], ["Pu", "4l", 0, 0.5, 0.2386], ["O", "4g", 0.3028, 0, 0], ["O", "4h", 0.3057, 0, 0.5], ["O", "8n", 0, 0.2464, 0.2328]], "relaxed_in": "r²SCAN+U (U = 1 eV on Pu)", "starting_structure": "a calculated one from the Alexandria database"}, "values": {"filled_shells": {"Hg 5d": {"electrons_per_atom": 9.7, "centre_eV": -5.43, "lower_mark_eV": -6.4, "upper_mark_eV": -2.6}, "Pu 6d": {"electrons_per_atom": 1.5, "centre_eV": -3.72, "lower_mark_eV": -5.2, "upper_mark_eV": -2.1}, "Pu 5f": {"electrons_per_atom": 4.8, "centre_eV": -2.16, "lower_mark_eV": -3.7, "upper_mark_eV": -0.7}, "O 2p": {"electrons_per_atom": 4.5, "centre_eV": -2.71, "lower_mark_eV": -4.7, "upper_mark_eV": -0.8}}, "shares_within_0.3_eV_of_the_valence_band_top_percent": {"Pu 5f": 48, "O 2p": 42, "Hg 5d": 3, "Pu 6d": 1, "the rest": 7}, "shares_within_0.3_eV_of_the_conduction_band_bottom_percent": {"Pu 5f": 55, "O 2p": 35, "Pu 6d": 3, "the rest": 7}, "shares_of_the_highest_filled_state_percent": {"O 2p": 47, "Pu 5f": 32, "Hg 5d": 7, "the rest": 14}, "shares_of_the_lowest_empty_state_percent": {"Pu 5f": 60, "O 2p": 29, "Pu 6d": 4, "the rest": 7}, "other_spins_edge_below_the_valence_band_top_eV": 0.29, "other_spins_edge_above_the_conduction_band_bottom_eV": 1.22, "top_and_bottom_have_opposite_spins": false}, "ground_state": {"method": "r²SCAN+U", "program": "dft", "energy_above_hull_meV_per_atom": 127, "magnetic_order": "ferromagnetic", "kind_of_order_is_decided_in_this_method": false}, "notes_on_the_results": {"notes": ["The remaining notes are on the crystal's structure and ground state.", "The ground state's moments on plutonium are the spins alone, without the orbital moments that spin–orbit coupling brings. The real moments on plutonium, and their order, may be quite different, or they may vanish.", "The magnetic order is undecided, since the lowest states are too close to rank with confidence.", "The gap depends on the order: in r²SCAN+U and on the same k-points, another state, with opposed spins and no net moment, has a gap that is 0.11 eV wider.", "The electrons with a U may settle in several states, and this is the lowest that a search found in this cell."]}, "run_times": {"this_property": ["r²SCAN+U single point with density of states (12 atoms, 144 k-points, 1,152-point k-mesh for the density of states, spin-polarised): 27 s on 16 vCPUs (AMD EPYC)."]}}